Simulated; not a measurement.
{"formula": "Mg2Ge", "space_group": "Fm-3m", "property": "point defect", "of": {"defect": "interstitial Mg"}, "method": {"name": "HSE06 supercell at one k-point, with the atoms held where r²SCAN left them after a search in PBEsol, and corrected for its size", "program": "VASP 6.6.1, with our DFT code for the band gap and the permittivities, and pydefect 0.10.1 for the correction", "known_error": "This sort of defect wasn't checked systematically, but donors' levels deeper than 0.1 eV were 0.3 eV from measured ones on average, and anion vacancies' 0.5 eV."}, "notes": ["Charges from +2 to 0 were calculated, in a supercell of 48 atoms whose images lie 11.0 Å apart. There, at one mean-value k-point, away from Γ, VASP relaxed four defect structures with PBEsol, and then, with r²SCAN, the best at each charge that the defect held. A relaxation stops, often at its first step in the second functional, once it is predicted to gain under 4 meV more in the first or 8 meV in the second, and that gain is counted. One that runs out of steps may have up to 50 meV left. The size correction (after Kumagai and Oba) uses a static permittivity of 19.6.", "Only the nearest neighbours are listed, so longer bonds may be left out.", "A shallow level's depth isn't the hybrid's own, since the model takes its mass and permittivity from the study in r²SCAN."], "caution": "Some of these results are doubtful; see the notes after them.", "structure": {"cell": {"a": 6.367}, "sites": [["Mg", "8c", 0.25, 0.25, 0.25], ["Ge", "4a", 0, 0, 0]], "relaxed_in": "r²SCAN", "starting_structure": "a measured one from the Crystallography Open Database"}, "values": {"host_band_gap_eV": 0.51, "stable_charges": [2, 1, 0], "further_charges_may_be_stable": true, "transition_levels": [{"charges": "+2/+1", "above_valence_band_eV": 0.48, "below_conduction_band_eV": 0.04, "kind": "shallow donor"}, {"charges": "+1/0", "above_valence_band_eV": 0.51, "below_conduction_band_eV": 0.0, "kind": "shallow donor"}]}, "ground_state": {"method": "r²SCAN", "program": "our DFT code", "energy_above_hull_meV_per_atom": 0, "magnetic_order": "none"}, "notes_on_the_results": {"notes": ["VASP then ran HSE06 on two of the defect's structures and on the perfect cell, with the atoms held. Those are the states that were stable in r²SCAN or might become so, and the hybrid hasn't tested any other charge. The valence-band top is the perfect cell's highest level, moved by r²SCAN's step from its k-point to the true top, and the gap of 0.5 eV is HSE06's by our DFT code.", "As the Fermi level rises through the gap, the defect's charge goes from +2 to +1, then 0. (+2/+1) is shallow: no deeper state of its electron was found, and a hydrogen-like model with a calculated band mass of 0.26 free-electron masses binds it by roughly 0.037 eV. (+1/0) is shallow: no deeper state of its electron was found, and a hydrogen-like model with a calculated band mass of 0.26 free-electron masses binds it by under 0.01 eV. No negative state was found to be stable in the gap.", "Counting from the valence-band top, the study from r²SCAN's energies, in the same gap, has (+2/+1) shallow, about 0.037 eV from the conduction-band bottom by a hydrogen-like model; (+1/0) shallow, under 0.01 eV from the conduction-band bottom by a hydrogen-like model.", "At a charge of +2, it has 8 Mg at 2.90 Å and 6 Ge at 3.08 to 3.13 Å.", "In HSE06 some of the charge is in a band at a charge of +1, so that state is left out.", "No run was made at a negative charge, since the search stops where PBEsol shows no level of the defect's own for more electrons, so such a state isn't ruled out.", "These further numbers aren't settled. A state at a charge of +1 isn't counted, since some of the charge is in a band. If it is counted, then by HSE06's own states, at +2 and +1, (+2/+1) lies 0.16 eV below the conduction-band bottom. The energy of so spread an electron depends on the cell. At its one k-point, the perfect crystal's lowest empty level lies 0.47 eV above the conduction-band bottom, and the electron gains up to 0.13 eV by exchange with itself.", "The remaining notes are on the crystal's structure and ground state.", "In r²SCAN, a gap as narrow as this crystal's is often half the real one, or less."]}, "run_times": {"this_property": ["Our DFT code, r²SCAN single point (3 atoms, 5×5×5 k-mesh): 3 s on 4 vCPUs (Intel Xeon).", "Our DFT code, HSE06 single point with band energies (3 atoms, 6×6×6 k-mesh, bands at 1 k-point): 9 s on 16 vCPUs (Intel Xeon).", "Our DFT code, r²SCAN single point with band energies (3 atoms, 7×7×7 k-mesh, bands at 4 k-points): 4 s on 4 vCPUs (Intel Xeon).", "Our DFT code, r²SCAN DFPT Γ-point phonons, permittivity and Born charges with their ground state (3 atoms, 6×6×6 k-mesh, 9×9×9 k-mesh for the density and further k-points of its own for the field's response): 27 s on 4 vCPUs (Intel Xeon).", "pydefect, finite-size charge corrections, 6 runs: 2 to 3 s each on 4 vCPUs (AMD EPYC), summing to 14 s.", "Its runs, timed or not, include those on the perfect crystal, and the semilocal search for the defect's structures."]}}